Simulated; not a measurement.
{"formula": "Cr2MnIr9", "space_group": "P-1", "property": "magnetic ground state among collinear orders", "method": {"name": "r²SCAN", "program": "dft", "known_error": "On metals of V to Ni other than oxides and halides in our tests, it told rightly whether a magnet has a net moment or is an antiferromagnet in 82 of 96, made strong magnets' net moments 14% too large on average, and gave moments to 13 of 22 that have no magnetic order. Its competing phases and elements may have used any of our builds. Put on one zero, their energies agreed within 0.13 meV per atom in nine of ten, but about one magnetic run in fifty ended in another state."}, "notes": ["The moments are spins alone, and a site's is that within a sphere whose radius is about 0.4 of its atom's shortest bond.", "A label such as Ir3 counts that element's sites, in the structure's order.", "The values with spin–orbit coupling rest on a further run, with no atom moved and the spins started along c. All the others leave it out.", "r²SCAN puts the magnetic metals Cr, Fe and Co too low in energy beside many of their compounds, so one that has been made can seem unstable, most of all where that element is among its competing phases.", "Plain r²SCAN's moments in the antiferromagnetic metals that we tested were about right where the measured ones are large, but 1 to 2 μB too high where those are about 2 μB or less. Plain r²SCAN also gives moments, small or large, to many metals that have no magnetic order."], "caution": "Some of these results are doubtful; see the notes after them.", "structure": {"cell": {"a": 4.68, "b": 6.011, "c": 6.055, "alpha": 84.08, "beta": 82.76, "gamma": 82.56}, "sites": [["Cr", "2i", 0.2465, 0.913, 0.5823], ["Mn", "1a", 0, 0, 0], ["Ir", "1h", 0.5, 0.5, 0.5], ["Ir", "2i", 0.0052, 0.3291, 0.6656], ["Ir", "2i", 0.2461, 0.5865, 0.9149], ["Ir", "2i", 0.2524, 0.2432, 0.2563], ["Ir", "2i", 0.4964, 0.1639, 0.8345]], "relaxed_in": "r²SCAN", "starting_structure": "a calculated one from the Alexandria database"}, "values": {"magnetic_order": "antiferromagnetic", "kind_of_order_is_decided_in_this_method": true, "net_moment_μB_per_formula_unit": 0.0, "site_moments_μB": {"Cr": [2.5, -2.5], "Mn": [3.38, -3.38], "Ir3": [0.07, -0.07], "Ir4": [0.13, -0.13], "Ir5": [0.15, -0.15]}, "with_spin_orbit": {"sizes_of_spin_moments_μB": {"Cr": 2.5, "Mn": 3.37}}, "without_it_on_the_same_k_points": {"sizes_of_spin_moments_μB": {"Cr": 2.51, "Mn": 3.38}}, "list_of_orders": [{"order": "the ground state's order (spins opposed in none of the Cr–Cr pairs at 2.68 Å, all at 2.73 Å and none at 5.29 Å)", "energy_meV_per_magnetic_atom": -101}, {"order": "spins opposed in all of the Cr–Cr pairs at 2.68 Å, all at 2.73 Å and none at 5.29 Å", "energy_meV_per_magnetic_atom": -100}, {"order": "spins opposed in all of the Cr–Cr pairs at 2.68 Å, all at 2.73 Å and all at 5.29 Å", "energy_meV_per_magnetic_atom": -84}, {"order": "spins opposed in all of the Cr–Cr pairs at 2.68 Å, none at 2.73 Å and none at 5.29 Å", "energy_meV_per_magnetic_atom": -82}, {"order": "Cr opposed to Mn", "energy_meV_per_magnetic_atom": -65}, {"order": "parallel spins", "energy_meV_per_magnetic_atom": 0}]}, "ground_state": {"method": "r²SCAN", "program": "dft", "energy_above_hull_meV_per_atom": 96}, "notes_on_the_results": {"notes": ["By their coarse meshes of k-points, the list's energies can be several meV off.", "Spins are opposed in all of the Cr–Cr pairs at 2.67 Å and in all of the Cr–Mn pairs at 2.72 Å. The spins form (1 0 −1) layers 1.2 Å apart, three up and three down.", "This is the lowest state found from 18 collinear starts. The list's distances and energies, per Cr or Mn atom, are from rougher runs with fewer k-points, on the structure relaxed from parallel spins. With the two compared states relaxed and with the full k-points, this state lies 115 meV per Cr or Mn atom below parallel spins. The list leaves out further states, from −81 up."]}}